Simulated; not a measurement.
{"formula": "Y5Fe2Au", "space_group": "I4/mcm", "property": "electric field gradients and quadrupole couplings", "method": {"name": "r²SCAN", "program": "dft", "known_error": "These runs use the DFT code's usual PAW data, as the ground state did."}, "notes": ["The gradients are for atoms at rest. Vzz is the tensor's principal value of largest size. A coupling is the size of eQVzz/h, for the isotope's tabulated quadrupole moment Q (Stone, IAEA, INDC(NDS)-0833, 2021). A site's number counts its element's sites in the structure's order.", "Spin–orbit coupling is left out, which can move the gradients at and beside Au. In our tests it moved some heavy elements' by next to nothing, and Bi's in Bi₂Se₃ by over half.", "The gradients are those of the magnetic state, whose order, uneven filling of the orbitals or slight distortion can give a site a gradient or an asymmetry that the structure's symmetry forbids. Where it makes a site's atoms differ, the largest is given. An NQR line leaves out the hyperfine field of that order, which would split it.", "The remaining notes are on the crystal's structure and ground state.", "r²SCAN puts the magnetic metals Cr, Fe and Co too low in energy beside many of their compounds, so one that has been made can seem unstable, most of all where that element is among its competing phases.", "r²SCAN can give a metal moments that are too large, or that the real one lacks, and can choose the wrong order."], "caution": "Some of these results are doubtful; see the notes after them.", "values": {"sites": {"Y1": {"Vzz_1e21_V_per_m2": 5.51, "asymmetry": 0.0}, "Y2": {"Vzz_1e21_V_per_m2": -2.51, "asymmetry": 0.67}, "Fe": {"Vzz_1e21_V_per_m2": -2.47, "asymmetry": 0.32}, "Au": {"Vzz_1e21_V_per_m2": -0.11, "asymmetry": 0.0, "Vzz_axis": "along c", "isotope": "197Au", "quadrupole_coupling_size_MHz": 1.45, "highest_NQR_line_MHz": 0.727}}}, "structure": {"cell": {"a": 7.357, "c": 14.636}, "sites": [["Y", "4c", 0, 0, 0], ["Y", "16l", 0.1765, 0.6765, 0.1434], ["Fe", "8h", 0.3917, 0.8917, 0], ["Au", "4a", 0, 0, 0.25]], "relaxed_in": "r²SCAN", "starting_structure": "a guess, made by putting other elements into a known structure and scaling its cell"}, "ground_state": {"method": "r²SCAN", "program": "dft", "energy_above_hull_meV_per_atom": 85, "magnetic_order": "ferromagnetic"}, "notes_on_the_results": {"notes": ["At Au, a coarser mesh of k-points changes the gradient by 9%.", "By Löwdin's projections in the DFT code, Au's d orbitals hold 9.55 electrons, and dxy + dx²−y² − (dxz + dyz)/2 − dz² is 0.00, with z along the axis of Vzz. These counts move charge from anions to cations, so they compare only between sites with like neighbours, and to about 0.03 electron. A positive imbalance makes Vzz more positive, but uneven p orbitals, which aren't counted, often outweigh it.", "The gradient at Au is less sure than the known error says. Those of linear gold(I) were 11 to 38% too small, and those of square-planar gold(III) up to 1.9 mm/s off, most of all where the measured one is near zero.", "At Y1, Y2 and Fe, a coarser mesh of k-points may change the gradient by up to a quarter, or by 0.04 × 10²¹ V/m² where it is small."]}, "run_times": {"this_property": ["r²SCAN single point with electric field gradients (16 atoms, 432 k-points, spin-polarised): 87 s on 16 vCPUs (Intel Xeon).", "r²SCAN single point with electric field gradients on a coarser k-mesh as a check (16 atoms, 245 k-points, spin-polarised): 3.9 min on 4 vCPUs (Intel Xeon).", "r²SCAN single point (16 atoms, 256 k-points, spin-polarised): 42 s on 16 vCPUs (AMD EPYC).", "Together these used 50 vCPU-minutes."]}}